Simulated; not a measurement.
{"property": "how strain changes a point defect's energies", "host": "B2 RuAl", "formula": "RuAl", "defect": "Sb on a site of Ru", "symbol": "Sb_Ru", "method": "Plane-wave PAW DFT, in a supercell of 128 sites with 6×6×6 k-points, Methfessel–Paxton smearing of 0.2 eV and the defect's own symmetry, at 0 K and without vibrations, dispersion or spin–orbit coupling. It started on that site and was rattled and relaxed, and no other site was searched. PBEsol relaxed the atoms to 0.005 eV/Å without strain, and to 0.01 at each strain of the series. r²SCAN and RPBE each moved the atoms again, without strain. Each method has its own lattice and elastic constants, and its cutoff's middle is 390 eV in PBEsol, 450 eV in r²SCAN and 390 eV in RPBE. Each relaxed cell was searched for lower electronic states of that symmetry. A strained one starts from the unstrained structure and magnetic order, so another form may come lower under strain. Dipoles come from the stress less the perfect supercell's, averaged over the defect's own symmetry.", "known_error": "On about 4×4×4 k-points the main method (PBEsol, or RPBE in Fe, Co and Ni) missed 63 measured volumes of solutes and vacancies in elemental metals by just over 25% of their mean size on average, with every clear sign right, which narrowly fails a mark that was set beforehand. It was worst in iron and for both vacancies that were checked, whose contractions came out about twice the measured ones. No compound was checked. The series' departures from straight lines depend on the k-mesh, and are unsure.", "definitions": "Strain and stress are positive in tension. The conventional cell's a lies along x and its b in the plane of x and y, and tensors are listed as xx, yy, zz, yz, xz and xy. The elastic dipole is minus the formation energy's slope in the strain, with the atoms' chemical potentials fixed. The relaxation volume is that energy's slope in the pressure, where 1 Å³ is 6.24 meV/GPa. It's the crystal's change of volume at a fixed number of sites. An atom's listed neighbours are only its nearest, and may leave out bonds that are over about a tenth longer. Under biaxial strain the crystal is a film on the named plane with a free face, and under uniaxial stress a bar along the named direction with free sides, both by linear elasticity.", "notes": [], "host_crystal": {"space_group": "Pm-3m", "a_b_c_Å": {"PBEsol": [2.976, 2.976, 2.976], "r²SCAN": [2.983, 2.983, 2.983], "RPBE": [3.021, 3.021, 3.021]}, "volume_per_atom_Å3": {"PBEsol": 13.18, "r²SCAN": 13.27, "RPBE": 13.79}, "bulk_modulus_GPa": {"PBEsol": 219, "r²SCAN": 221, "RPBE": 194}, "elastic_constants_in_PBEsol_GPa": {"C11": 337, "C12": 160, "C44": 136}}, "structure_in_PBEsol": {"point_group_within_0.04_Å": "m-3m", "in_words": "One Sb has 8 Al at 2.79 Å and 6 Ru at 2.89 Å, and lies on a site of Ru, which in the perfect crystal has 8 neighbours at a mean 2.58 Å.", "nearest_atoms_Å": ["Sb 0.00 0.00 0.00", "Al 1.61 1.61 1.61", "Al -1.61 1.61 1.61", "Al 1.61 1.61 -1.61", "Al -1.61 1.61 -1.61", "Al -1.61 -1.61 1.61", "Al 1.61 -1.61 1.61", "Al -1.61 -1.61 -1.61", "Al 1.61 -1.61 -1.61", "Ru 0.00 0.00 2.89", "Ru 2.89 0.00 0.00", "Ru -2.89 0.00 0.00", "Ru 0.00 0.00 -2.89", "Ru 0.00 2.89 0.00", "Ru 0.00 -2.89 0.00"]}, "Bader_charges_and_volumes_in_PBEsol": "Sb -0.64 e and 21.0 Å³; the perfect host's Al +1.95 e and 5.3 Å³; the perfect host's Ru -1.95 e and 21.1 Å³", "elastic_dipole_eV": {"PBEsol": [12.4, 12.4, 12.4, 0.0, 0.0, 0.0], "r²SCAN": [12.6, 12.6, 12.6, 0.0, 0.0, 0.0], "RPBE": [11.8, 11.8, 11.8, 0.0, 0.0, 0.0]}, "relaxation_volume_Å3": {"PBEsol": 9.1, "r²SCAN": 9.1, "RPBE": 9.8}, "slopes_of_the_formation_energy": {"meV_per_%_of_biaxial_strain": {"(0 0 1)": {"PBEsol": -130, "r²SCAN": -135, "RPBE": -126}}, "meV_per_%_of_strain_under_uniaxial_stress": {"[1 0 0]": {"PBEsol": -44, "r²SCAN": -46, "RPBE": -43}}}, "agreement_of_the_methods": "Each of the defect's volumes and slopes has 3 methods. Of the 3 that aren't close to zero, they agree on every sign, and their range is a median 7% of the largest size.", "series_in_PBEsol": {"hydrostatic_pressure": {"volume_change_%": [-1.5, 0.0, 1.5], "pressure_GPa": [3.41, 0.0, -3.17], "defect": {"change_in_formation_energy_meV": [187, 0, -185], "mean_distance_from_Sb_to_its_8_nearest_Al_Å": [2.772, 2.789, 2.807]}}, "biaxial_strain_on_(0 0 1)": {"strain_%": [-2.0, -1.0, 0.0, 1.0, 2.0], "stress_GPa": [-7.35, -3.56, 0.0, 3.35, 6.53], "volume_change_per_unit_strain": 1.05, "defect": {"change_in_formation_energy_meV": [258, 130, 0, -130, -256], "mean_distance_from_Sb_to_its_8_nearest_Al_Å": [2.763, 2.777, 2.789, 2.802, 2.815]}}, "uniaxial_stress_along_[1 0 0]": {"strain_%": [-1.0, 0.0, 1.0], "stress_GPa": [-2.4, 0.0, 2.28], "volume_change_per_unit_strain": 0.36, "defect": {"change_in_formation_energy_meV": [44, 0, -44], "mean_distance_from_Sb_to_its_8_nearest_Al_Å": [2.785, 2.789, 2.794]}}}, "run_times": ["PBEsol relaxation, in the DFT code (128 atoms): 34 s on 32 vCPUs (Intel Xeon).", "PBEsol relaxation and search for lower states of the perfect supercell, in the DFT code (128 atoms): 69 s on 32 vCPUs (AMD EPYC).", "PBEsol relaxation and search for lower states, in the DFT code (128 atoms): 449 s on 32 vCPUs (AMD EPYC 9755).", "PBEsol relaxations and searches for lower states under strain of the perfect supercell, in the DFT code, 3 runs (128 atoms): 167 to 805 s each on 32 vCPUs (AMD EPYC).", "PBEsol relaxations and searches for lower states under strain, in the DFT code, 3 runs (128 atoms): 867 to 1,534 s each on 32 vCPUs (AMD EPYC 9755, Intel Xeon).", "r²SCAN relaxation and search for lower states of the perfect supercell, in the DFT code (128 atoms): 114 s on 32 vCPUs (AMD EPYC).", "r²SCAN relaxation and search for lower states, in the DFT code (128 atoms): 883 s on 32 vCPUs (Intel Xeon).", "RPBE relaxation and search for lower states of the perfect supercell, in the DFT code (128 atoms): 80 s on 32 vCPUs (AMD EPYC).", "RPBE relaxation and search for lower states, in the DFT code (128 atoms): 1,056 s on 32 vCPUs (AMD EPYC)."]}